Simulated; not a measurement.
{"formula": "K2TlIrBr6", "space_group": "R-3", "property": "refractive index and optical absorption", "method": {"name": "r²SCAN+rVV10 by independent particles, moved to HSE06's gap, without excitons, local fields, phonons or spin–orbit coupling", "program": "dft", "known_error": "In our tests on 54 crystals with direct gaps over 1.2 eV, it missed the refractive index measured below the gap by 3% on average, while Abbe numbers were about a quarter too high, and absorption near the edge was often only half the measured."}, "notes": ["If p, d or f levels of Tl and Ir form a band edge, spin–orbit coupling mixes them, which can brighten a weak or forbidden transition, though not one that parity forbids.", "If this gap lies between the filled and the empty d levels of Ir, excitations within that shell can absorb light far below it.", "The onsets share the error of HSE06's gap. In our tests on nine compounds of Pd, Pt or Ir without moments, none an oxide, fluoride or chloride, HSE06 missed the measured gap by 0.3 eV on average, either way.", "In our tests on five halides of Tl or Pb, HSE06's gap with the coupling was 0.4 to 1.0 eV narrower than the measured one.", "Coordinates of k are in the reciprocal axes of the conventional cell.", "The remaining notes are on the crystal's structure and ground state.", "In our tests on compounds of Rh, Ir, Pd, Pt or Au with oxygen or a halogen, the gap in r²SCAN+rVV10 was typically 30 to 50% narrower than HSE06's, which may itself be too wide.", "With spin–orbit coupling a gap in r²SCAN+rVV10 is usually too narrow, so it needn't be nearer the real one than the gap without."], "caution": "Some of these results are doubtful; see the notes after them.", "values": {"refractive_index_at_long_wavelengths": 2.05, "electronic_permittivity": 4.22, "refractive_index_at_589_nm": 2.17, "refractive_index_at_589_nm_by_polarisation": {"across c": 2.19, "along c": 2.13}, "birefringence_at_long_wavelengths": 0.048, "birefringence_at_589_nm": 0.06, "abbe_number": 9.3, "onset_of_direct_absorption_at_1_per_μm_eV": 2.85, "onset_above_band_gap_eV": 0.17, "onset_of_direct_absorption_at_10_per_μm_eV": 3.5, "direct_absorption_at_589_nm_per_μm": 0, "efficiency_of_an_ideal_solar_cell_0.5_μm_thick_by_direct_absorption_percent": 5.9}, "structure": {"cell": {"a": 7.998, "c": 17.374}, "sites": [["K", "6c", 0, 0, 0.2598], ["Tl", "3a", 0, 0, 0], ["Ir", "3b", 0, 0, 0.5], ["Br", "18f", 0.0476, 0.2777, 0.5817]], "relaxed_in": "r²SCAN+rVV10", "starting_structure": "a calculated one from the Alexandria database"}, "ground_state": {"method": "r²SCAN+rVV10", "program": "dft", "energy_above_hull_meV_per_atom": 44, "magnetic_order": "none"}, "notes_on_the_results": {"notes": ["Every transition is moved up by 0.92 eV, which makes the least direct gap 2.85 eV, as in HSE06. The band gap in HSE06 is 2.68 eV, and without phonons nothing is absorbed between the two.", "The transition across r²SCAN+rVV10's least direct gap, at a point near k = (0.24, −0.05, 1.24), is weak: its Kane energy 2|p|²/m is 0.14 eV, as a mean over polarisations (0.20 across c and 0.03 along c). The first transition at that point whose mean Kane energy is 1 eV or more lies 0.97 eV higher.", "The polarisations' onsets lie close together: their spread, from where one reaches 1 per μm to where all do, is 0.05 eV.", "Up to 10 eV, the mean ε₂, smoothed by 0.1 eV, has peaks of 4.5 at 4.6 eV and 4.8 at 6.5 eV.", "Sunlight (AM1.5G) offers 4.2 mA/cm² above the band gap of 2.68 eV, of which a film 500 nm thick on a mirror, with no reflection at its front, absorbs 2.7 by direct transitions. With only the radiative loss of a perfect absorber with that gap, a film's efficiency would be 5.9%.", "Spin–orbit coupling, which is left out, narrows the least direct gap by 0.19 eV, and may move the onsets by as much. The Abbe number would be lower, with the edge so near to blue light."]}, "run_times": {"this_property": ["HSE06 single point with band energies (10 atoms, 3×3×3 k-mesh, bands at 5 k-points): 13 s on 16 vCPUs (Intel Xeon).", "r²SCAN+rVV10 single point with independent-particle optics (10 atoms, 4×4×4 k-mesh, 106 bands, k·p interpolation between the k-points): 34 s on 4 vCPUs (Intel Xeon).", "r²SCAN+rVV10 single point with independent-particle optics (10 atoms, 4×4×4 k-mesh, 1 k-point for the optics, 25 empty bands): 18 s on 4 vCPUs (Intel Xeon).", "Together these used 6.9 vCPU-minutes."]}}